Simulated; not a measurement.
{"material": "amorphous SiO₂/largely crystalline HfO₂ with an oxide layer of 75% Nb and 25% Ba", "family": "dipole layers between amorphous silica and largely crystalline hafnia", "design": {"dopant": "Nb", "codopant": "Ba", "share": 25}, "added_cations_1e14_per_cm2": {"Ba": 1.81, "Nb": 5.44}, "method": "Learned potentials made this structure. NEP89 quenched the two films, and PET-MAD relaxed them, and then, with every mass set to 25 u, melted the middle of the stack at 5000 K, held it at 3200 K for 4.5 ps, cooled it to 1400 K in 9 ps and then to 100 K, and relaxed it. r²SCAN at 500 eV (PAW, Γ point, dipole correction) then relaxed it for up to 12 steps, towards 0.12 eV/Å. Atoms tagged 0 stayed where the potentials put them, and those tagged 2 moved as one body. The undoped stacks' and crystalline oxides' values were calculated beforehand in the DFT code, with the same PAW files. A threshold shift is the vacuum step of a blank, which is the same stack with a layer of HfO₂, less this stack's.", "check_against_measurements": "This method missed its check: for six elements, differences between mean shifts were 0.32 V off, where 0.25 was allowed and predicting no change gives 0.44. That supports a large change's direction, and not its size. The other quantities are unchecked. No measured shift was compared for Ba. No measured shift was compared for Nb.", "limits": "There is no silicon channel, gate metal or fixed charge, and the layer was put at the interface by hand. The potentials have no explicit long-range electrostatics. PET-MAD's energies favour large dipoles more than r²SCAN's do, so it probably exaggerates differences between layers. The slab's free faces can set its gap. The melt's height is fixed by an assumed volume for each oxide, which the added thickness mostly repeats.", "note": "This is one small glass. Its step scatters from glass to glass by 0.6 to 1.2 V, depending on the layer, so only the mean of many is a prediction. A state's shares are as the DFT code divides it among the atoms, and another division would give other shares.", "zero_of_the_shifts": "The blank only adds HfO₂ to HfO₂, which should shift nothing, yet its vacuum step lies 0.26 ± 0.05 V from that of the stack with no layer, for an unknown cause. So the zero of these shifts is unsure by about that much, and those from the blank were mostly more negative than the measured ones.", "threshold_shift_of_all_cells_V": {"mean": -0.672, "standard_error": 0.066, "cells": 127, "mean_from_the_stack_with_no_layer": -0.406}, "r2SCAN": {"vacuum_step_hafnia_less_silica_eV": -0.968, "slab_gap_eV": 4.094, "highest_filled_state_shares": {"O": 0.95, "Si": 0.01, "Hf": 0.0, "Ba": 0.02, "Nb": 0.01}, "lowest_empty_state_shares": {"O": 0.33, "Si": 0.01, "Hf": 0.03, "Ba": 0.0, "Nb": 0.63}, "threshold_shift_V": -0.008, "largest_force_left_eV_per_angstrom": 0.112, "dopants": {"Ba": {"effective_coordination_number": 5.36, "oxygen_bond_angstrom": 2.716, "share_of_its_oxygens_on_Si": 0.18, "share_of_its_oxygens_on_Hf": 0.45}, "Nb": {"effective_coordination_number": 4.09, "oxygen_bond_angstrom": 1.876, "share_of_its_oxygens_on_Si": 0.18, "share_of_its_oxygens_on_Hf": 0.41}}, "Si_O_Si_bridges": 45, "oxygens_on_one_Si": 6, "O_O_bonds": 0}, "structure_from_the_learned_potentials": {"cell_angstrom": [10.5, 10.5, 30.0], "elements": "O O O O O O Si O Si Si Si O O O O O Si Si Si O O O O O O Si Si Si O O O Si O O O O Si O O O O Si O O O O Si Si O O Si Si O O Si O O O O O Si Si Si Si O O O Si O O O Si O O Hf O O Hf O Hf O O O Hf O Hf O O O O Hf O Hf Hf Hf Hf O O O O O O Hf O O O Hf O Hf O O O O Hf O O Hf Hf O O O Hf O O Hf O Hf O O O Hf Hf O O O Hf Hf O O O O Hf O O O Ba O O Nb O O O Nb O O Nb O O O O O Nb O Ba Nb O O O Nb", "tags": "1011100110110100010100100110001000010111100100001000111100111110010101012111221222212211122121112112112221111211222212122112211221112212211122211111111111111111111111111", "positions_angstrom": [[8.103, 2.489, 9.991], [5.072, 6.774, 6.48], [6.238, 5.527, 9.768], [7.941, 4.387, 11.522], [3.632, 7.186, 13.079], [7.881, 7.636, 6.142], [1.552, 8.604, 6.485], [6.381, 8.604, 10.812], [4.607, 5.18, 9.647], [4.148, 9.952, 6.318], [10.21, 2.174, 12.91], [8.389, 6.777, 11.314], [2.979, 3.093, 6.387], [4.024, 4.47, 12.813], [3.766, 5.393, 8.21], [9.77, 1.144, 8.574], [4.413, 2.364, 6.618], [6.157, 9.411, 12.217], [8.202, 1.289, 8.978], [4.465, 3.694, 10.363], [1.189, 4.68, 7.969], [5.832, 3.13, 6.31], [2.092, 10.11, 12.211], [2.469, 7.542, 7.35], [9.342, 5.638, 5.421], [9.681, 7.576, 10.706], [3.438, 0.407, 11.801], [9.357, 4.074, 5.868], [6.7, 7.83, 8.334], [0.802, 9.751, 7.348], [0.454, 6.763, 10.069], [0.252, 5.694, 8.83], [4.373, 0.968, 5.77], [9.897, 6.681, 7.829], [2.63, 5.498, 5.886], [8.902, 8.491, 9.616], [3.447, 0.871, 8.772], [10.23, 2.976, 11.504], [0.67, 10.053, 10.047], [7.152, 0.154, 12.329], [5.985, 6.016, 12.295], [7.42, 2.819, 6.59], [1.883, 1.278, 8.588], [3.876, 6.171, 10.706], [0.444, 3.66, 5.78], [4.423, 2.023, 8.207], [1.805, 4.212, 6.512], [0.62, 0.262, 8.588], [8.786, 2.479, 13.613], [3.784, 10.035, 7.91], [9.432, 7.019, 6.289], [6.34, 7.835, 6.756], [4.572, 9.912, 12.398], [9.749, 4.628, 9.567], [7.314, 8.84, 9.493], [10.305, 8.539, 11.901], [8.34, 2.939, 5.182], [7.462, 1.465, 7.524], [6.224, 8.491, 13.527], [3.788, 0.435, 10.252], [4.537, 3.133, 11.915], [7.116, 5.722, 11.18], [4.34, 6.043, 12.26], [3.541, 6.37, 6.935], [8.438, 3.956, 7.266], [7.39, 10.451, 9.391], [2.795, 9.296, 5.612], [9.054, 3.648, 10.623], [5.598, 9.187, 6.192], [10.254, 0.579, 12.496], [0.24, 7.899, 5.746], [0.579, 9.971, 11.651], [7.798, 3.072, 22.8], [1.02, 4.479, 20.52], [2.413, 10.076, 20.558], [8.929, 3.207, 19.024], [7.797, 10.073, 22.8], [3.959, 1.318, 23.297], [10.175, 6.379, 14.694], [1.294, 6.567, 24.392], [7.842, 1.32, 24.757], [10.326, 6.569, 22.998], [10.325, 3.069, 23.0], [7.85, 2.896, 20.625], [2.589, 4.818, 24.768], [1.294, 3.067, 24.392], [1.345, 1.248, 20.474], [2.035, 5.264, 15.578], [5.416, 1.623, 17.51], [7.841, 4.819, 24.755], [6.548, 3.066, 24.387], [1.519, 9.64, 18.605], [9.211, 4.818, 23.284], [2.294, 2.941, 20.739], [4.749, 4.797, 19.307], [4.963, 1.51, 19.425], [0.148, 1.317, 24.813], [0.959, 6.463, 19.065], [4.718, 0.046, 14.916], [5.402, 1.316, 24.818], [3.377, 1.982, 12.214], [6.638, 8.634, 20.628], [1.294, 10.066, 24.393], [0.147, 4.818, 24.814], [2.548, 6.571, 22.811], [8.693, 4.864, 21.05], [9.995, 4.942, 19.219], [8.903, 6.687, 19.094], [8.108, 10.086, 20.62], [10.324, 10.067, 23.001], [7.721, 0.3, 14.94], [3.642, 6.605, 19.115], [5.072, 10.067, 23.005], [6.548, 6.566, 24.386], [2.589, 1.321, 24.769], [5.401, 8.316, 24.818], [2.28, 6.53, 20.632], [9.212, 1.318, 23.285], [3.815, 1.361, 21.187], [2.546, 3.072, 22.809], [7.799, 6.571, 22.8], [7.752, 6.789, 20.728], [0.06, 0.132, 16.04], [2.589, 8.32, 24.766], [3.961, 8.317, 23.295], [9.129, 8.313, 21.16], [4.252, 8.574, 14.359], [5.401, 4.817, 24.818], [7.84, 8.319, 24.754], [6.866, 1.022, 19.879], [4.995, 8.167, 19.588], [10.458, 8.295, 19.088], [0.147, 8.316, 24.814], [5.072, 3.067, 23.005], [2.493, 8.886, 15.369], [6.548, 10.066, 24.387], [9.212, 8.317, 23.284], [3.682, 8.216, 21.185], [9.004, 1.327, 21.231], [5.988, 6.229, 20.088], [5.073, 6.566, 23.003], [3.959, 4.817, 23.296], [2.546, 10.073, 22.81], [3.595, 4.856, 21.138], [4.158, 10.066, 19.36], [8.416, 1.303, 17.172], [6.184, 2.41, 15.115], [0.876, 2.64, 13.922], [7.14, 1.565, 13.749], [3.539, 2.922, 14.939], [5.965, 3.352, 20.08], [3.528, 3.08, 19.119], [2.134, 4.104, 14.061], [4.847, 7.118, 15.513], [5.907, 2.521, 12.392], [0.49, 6.219, 16.221], [1.223, 8.377, 20.735], [1.557, 5.05, 12.742], [10.169, 4.866, 17.206], [2.814, 0.86, 16.71], [5.666, 5.039, 17.543], [4.469, 1.611, 15.836], [7.769, 6.782, 16.002], [8.801, 8.556, 14.377], [6.161, 6.678, 16.727], [9.08, 9.795, 18.927], [6.0, 8.158, 17.859], [0.311, 8.004, 16.986], [1.589, 9.941, 16.652]]}, "structure_after_r2SCAN": {"cell_angstrom": [10.5, 10.5, 30.0], "elements": "O O O O O O Si O Si Si Si O O O O O Si Si Si O O O O O O Si Si Si O O O Si O O O O Si O O O O Si O O O O Si Si O O Si Si O O Si O O O O O Si Si Si Si O O O Si O O O Si O O Hf O O Hf O Hf O O O Hf O Hf O O O O Hf O Hf Hf Hf Hf O O O O O O Hf O O O Hf O Hf O O O O Hf O O Hf Hf O O O Hf O O Hf O Hf O O O Hf Hf O O O Hf Hf O O O O Hf O O O Ba O O Nb O O O Nb O O Nb O O O O O Nb O Ba Nb O O O Nb", "tags": "1011100110110100010100100110001000010111100100001000111100111110010101012111221222212211122121112112112221111211222212122112211221112212211122211111111111111111111111111", "positions_angstrom": [[8.104, 2.494, 9.981], [5.072, 6.774, 6.48], [6.206, 5.55, 9.776], [7.914, 4.384, 11.512], [3.596, 7.126, 13.144], [7.881, 7.636, 6.142], [1.552, 8.604, 6.485], [6.344, 8.617, 10.83], [4.584, 5.168, 9.672], [4.148, 9.952, 6.318], [10.174, 2.165, 12.91], [8.354, 6.775, 11.351], [2.979, 3.093, 6.387], [3.978, 4.424, 12.849], [3.766, 5.393, 8.21], [9.77, 1.144, 8.574], [4.413, 2.364, 6.618], [6.098, 9.379, 12.267], [8.202, 1.289, 8.978], [4.492, 3.678, 10.404], [1.189, 4.68, 7.969], [5.832, 3.13, 6.31], [2.051, 10.113, 12.2], [2.469, 7.542, 7.35], [9.342, 5.638, 5.421], [9.653, 7.556, 10.724], [3.409, 0.396, 11.809], [9.357, 4.074, 5.868], [6.7, 7.83, 8.334], [0.802, 9.751, 7.348], [0.435, 6.757, 10.077], [0.252, 5.694, 8.83], [4.373, 0.968, 5.77], [9.897, 6.681, 7.829], [2.63, 5.498, 5.886], [8.872, 8.464, 9.635], [3.447, 0.871, 8.772], [10.215, 3.002, 11.522], [0.653, 10.024, 10.03], [7.112, 0.1, 12.43], [5.938, 5.971, 12.307], [7.42, 2.819, 6.59], [1.883, 1.278, 8.588], [3.823, 6.129, 10.737], [0.444, 3.66, 5.78], [4.423, 2.023, 8.207], [1.805, 4.212, 6.512], [0.62, 0.262, 8.588], [8.754, 2.454, 13.624], [3.784, 10.035, 7.91], [9.432, 7.019, 6.289], [6.34, 7.835, 6.756], [4.524, 9.901, 12.429], [9.741, 4.624, 9.556], [7.289, 8.839, 9.516], [10.281, 8.528, 11.909], [8.34, 2.939, 5.182], [7.462, 1.465, 7.524], [6.146, 8.422, 13.552], [3.776, 0.442, 10.258], [4.545, 3.1, 11.958], [7.08, 5.715, 11.194], [4.293, 6.001, 12.294], [3.541, 6.37, 6.935], [8.438, 3.956, 7.266], [7.397, 10.448, 9.401], [2.795, 9.296, 5.612], [9.043, 3.656, 10.626], [5.598, 9.187, 6.192], [10.203, 0.585, 12.442], [0.24, 7.899, 5.746], [0.54, 9.964, 11.637], [7.901, 2.98, 23.066], [1.124, 4.345, 20.755], [2.533, 9.996, 20.814], [9.011, 3.118, 19.254], [7.901, 9.981, 23.066], [4.063, 1.226, 23.563], [10.141, 6.335, 14.966], [1.397, 6.475, 24.658], [7.945, 1.228, 25.023], [10.429, 6.477, 23.264], [10.428, 2.977, 23.266], [7.959, 2.805, 20.869], [2.692, 4.726, 25.034], [1.398, 2.975, 24.659], [1.458, 1.155, 20.762], [2.055, 5.15, 15.62], [5.437, 1.51, 17.685], [7.944, 4.728, 25.021], [6.652, 2.975, 24.653], [1.612, 9.558, 18.863], [9.315, 4.726, 23.55], [2.418, 2.844, 21.003], [4.851, 4.71, 19.565], [5.064, 1.42, 19.627], [0.251, 1.226, 25.079], [1.036, 6.389, 19.411], [4.718, -0.037, 15.016], [5.505, 1.225, 25.084], [3.356, 1.971, 12.229], [6.754, 8.534, 20.854], [1.398, 9.975, 24.659], [0.251, 4.727, 25.08], [2.651, 6.479, 23.077], [8.807, 4.765, 21.305], [10.095, 4.849, 19.471], [8.992, 6.59, 19.344], [8.202, 10.001, 20.866], [10.427, 9.975, 23.267], [7.826, 0.239, 15.018], [3.723, 6.516, 19.386], [5.176, 9.976, 23.271], [6.652, 6.474, 24.652], [2.692, 1.229, 25.035], [5.504, 8.224, 25.084], [2.392, 6.446, 20.916], [9.315, 1.226, 23.551], [3.946, 1.276, 21.435], [2.65, 2.98, 23.076], [7.902, 6.48, 23.066], [7.864, 6.696, 20.984], [0.09, 0.036, 16.344], [2.692, 8.228, 25.032], [4.064, 8.225, 23.561], [9.241, 8.226, 21.411], [4.189, 8.513, 14.45], [5.505, 4.725, 25.084], [7.944, 8.227, 25.02], [6.979, 0.928, 20.068], [5.094, 8.065, 19.852], [10.568, 8.214, 19.392], [0.25, 8.224, 25.081], [5.176, 2.976, 23.271], [2.449, 8.828, 15.47], [6.652, 9.974, 24.653], [9.315, 8.226, 23.55], [3.799, 8.123, 21.452], [9.088, 1.235, 21.49], [6.097, 6.136, 20.34], [5.176, 6.475, 23.269], [4.063, 4.725, 23.562], [2.65, 9.982, 23.076], [3.706, 4.762, 21.401], [4.273, 9.97, 19.618], [8.39, 1.187, 17.39], [6.196, 2.295, 15.259], [0.875, 2.56, 13.914], [7.136, 1.495, 13.877], [3.538, 2.791, 15.074], [6.082, 3.256, 20.287], [3.636, 2.991, 19.368], [2.15, 4.014, 14.097], [4.758, 7.114, 15.668], [5.893, 2.492, 12.494], [0.592, 6.141, 16.407], [1.341, 8.316, 21.022], [1.486, 5.025, 12.872], [10.316, 4.821, 17.456], [2.872, 0.714, 16.903], [5.647, 4.986, 17.747], [4.454, 1.496, 16.001], [7.645, 6.734, 16.083], [8.707, 8.41, 14.403], [6.076, 6.621, 16.88], [9.167, 9.693, 19.178], [5.979, 8.064, 18.056], [0.479, 7.882, 17.272], [1.614, 9.804, 16.881]]}, "run_times": ["melt and quench of 2 cells with the learned potential PET-MAD, 64 runs (169 atoms): 2,236 to 5,344 s each on 4 vCPUs (AMD EPYC, Intel Xeon).", "r²SCAN relaxation, 127 runs (169 atoms): 127 to 1,087 s each on 16 vCPUs (AMD EPYC, Intel Xeon).", "HSE06 single point, 4 runs (169 atoms): 777 to 958 s each on 16 vCPUs (Intel Xeon)."]}